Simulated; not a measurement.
{"material": "YIr₂ on AlP(001)", "family": "metallic compounds on III–V and II–VI semiconductors", "design": {"semiconductor": "AlP", "face": "(001)", "contact": "YIr2"}, "name": "YIr₂ on AlP(001)", "semiconductor": "AlP", "semiconductor_face": "(001)", "contact": "YIr2", "contact_structure": "relaxed from COD 2310885", "contact_space_group": "Fd-3m", "spin": "none, so any magnetic order is left out", "terminating_element": null, "segregated_element": null, "method": "Periodic cells of alternating semiconductor and contact, each with two interfaces and its own orientation of the contact, which takes the strain. The learned potential PET-MAD chose each cell's endings and arrangement. Our DFT code then relaxed all but the semiconductor's middle in r²SCAN (PAW, 480 eV). A barrier joins r²SCAN's Fermi level to the bulk's HSE06 band edges through the electrostatic potential in that middle, with spin–orbit coupling in the valence edge. It and the interface energy are means of the cell's two interfaces. The interface energy is against the bulk semiconductor and the strained contact, whose strain energy is the learned potential's, at the chemical potentials given, which are in the middle of any range that is left free, and against the pure element for any added atoms. That with no reservoir has each cell at the potentials that favour it least, of those that the two crystals allow. A relaxation has settled once its forces are under 0.12 eV/Å and the next step promises under 0.03 eV, or once they are under 0.35 eV/Å and two steps have gained under 0.03 eV.", "check_against_measurements": {"summary": "This method failed its comparison with measurements on such contacts. Against 47 published barriers of cleanly laid contacts on III–V crystals, nearly all pure metals and two on an antimony-covered face, it was 0.30 eV off (root mean square), and 0.19 eV too low on average. The difference between two contacts on one crystal was 0.22 eV off, which is worse than the 0.17 eV of predicting none, though the difference between two semiconductors under one metal did beat that. These compounds, the ordered alloys and interface energies are unchecked. So these values are this method's, and aren't known to be a real contact's.", "properties": {}}, "notes": ["every interface is clean and at 0 K; the search lets the outer 3 to 4 Å of each crystal mix, which for a reactive metal can take up most or all of the contact, as that may be only 11 Å thick", "the search is short and can miss the lowest arrangement, and the barriers have no image lowering or band bending", "the k-mesh is shifted to leave out the zone's centre, so states at a band's very edge aren't sampled; a negative barrier means that the Fermi level lies in the band, and its size is rough", "VASP supplied the band edges' small steps from the k-mesh to the true extrema, and the spin–orbit shift"], "caution": "Some of these results are doubtful; see the notes after them.", "electron_barrier_eV": 0.53, "hole_barrier_eV": 1.73, "hse06_band_gap_eV": 2.26, "interface_energy_J_per_m2": 0.6, "interface_energy_with_no_reservoir_J_per_m2": 1.65, "values_are": "means over the cells", "cells_without_a_result": 0, "barrier_standard_error_eV": 0.25, "barrier_standard_error_is": "from these cells' scatter", "chemical_potentials_against_the_elements_eV": {"Al": -0.75, "P": -0.75, "Y": -1.33, "Ir": -0.66}, "cells": [{"contact_face": "(111)", "contact_strains_percent": [2.6, -1.2], "area_angstrom2": 74.9, "formula": "Al44Ir39P50Y25", "electron_barrier_eV": 0.78, "hole_barrier_eV": 1.48, "interface_energy_J_per_m2": 0.49, "rough_electron_barriers_at_the_semiconductors_upper_and_lower_faces_from_the_field_in_its_middle_eV": [0.68, 0.88], "k_mesh": [6, 2, 1], "largest_force_eV_per_angstrom": 0.076, "relaxation_settled": true, "thickest_mixed_layer_angstrom": 1.1, "contact_atoms": 64, "contact_atoms_over_3.6_angstrom_from_the_semiconductors": 45, "structure_from_the_learned_potential": {"lattice_angstrom": [[3.869, 3.869, 0.0], [-11.608, 7.738, 0.0], [3.235, 0.678, 41.619]], "species": ["Ir", "Ir", "Ir", "Ir", "Ir", "Ir", "Ir", "Ir", "Ir", "Y", "Y", "Y", "Ir", "Ir", "Ir", "Y", "Y", "Y", "P", "P", "P", "P", "P", "Y", "Al", "Al", "Al", "Al", "P", "P", "P", "P", "P", "Al", "Al", "Al", "Al", "Al", "P", "P", "P", "P", "P", "Al", "Al", "Al", "Al", "Al", "P", "P", "P", "P", "P", "Al", "Al", "Al", "Al", "Al", "P", "P", "P", "P", "P", "Al", "Al", "Al", "Al", "Al", "P", "P", "P", "P", "P", "Al", "Al", "Al", "Al", "Al", "P", "P", "P", "P", "P", "Al", "Al", "Al", "Al", "Al", "P", "P", "P", "P", "P", "Al", "Al", "Al", "Al", "Al", "P", "P", "P", "P", "P", "Al", "Al", "Al", "Al", "Al", "P", "P", "P", "P", "P", "Y", "Y", "Y", "Ir", "Ir", "Ir", "Y", "Y", "Y", "Ir", "Ir", "Ir", "Ir", "Ir", "Ir", "Ir", "Ir", "Ir", "Y", "Y", "Y", "Ir", "Ir", "Ir", "Y", "Y", "Y", "Ir", "Ir", "Ir", "Ir", "Ir", "Ir", "Ir", "Ir", "Ir", "Y", "Y", "Y", "Ir", "Ir", "Ir", "Y", "Y", "Y"], "cartesian_positions_angstrom": [[-10.277, 8.344, -17.317], [0.624, 3.205, -17.285], [-8.347, 10.304, -17.267], [-0.103, 5.709, -17.203], [-1.981, 3.783, -17.2], [-5.746, 9.702, -17.199], [-7.037, 5.214, -17.162], [-5.063, 7.096, -17.137], [-4.552, 4.464, -17.105], [-1.255, 1.242, -15.805], [-7.446, 7.956, -15.578], [-2.725, 6.296, -15.499], [-6.888, 10.88, -15.045], [-0.593, 4.101, -14.945], [-5.605, 5.615, -14.825], [1.723, 2.181, -14.796], [-3.588, 3.132, -14.628], [-4.528, 9.026, -14.53], [1.254, 4.52, -13.4], [-9.306, 7.666, -13.319], [-5.823, 3.975, -13.138], [-5.806, 7.221, -13.066], [-1.921, 4.566, -13.023], [3.644, 3.793, -12.264], [-3.854, 7.596, -11.652], [-3.884, 3.974, -11.631], [-7.655, 7.521, -11.625], [-0.144, 4.124, -11.526], [-0.005, 2.032, -10.425], [-7.727, 9.538, -10.377], [-7.782, 5.643, -10.243], [-3.846, 5.798, -10.178], [0.028, 5.979, -10.156], [-9.677, 9.658, -9.013], [-5.867, 9.625, -8.914], [-1.844, 1.991, -8.904], [-5.841, 5.781, -8.867], [-1.906, 5.838, -8.809], [1.966, 3.862, -7.595], [-9.704, 7.737, -7.586], [-5.838, 7.723, -7.514], [-1.893, 3.88, -7.49], [-5.812, 3.888, -7.465], [-11.61, 7.736, -6.175], [-3.9, 7.739, -6.14], [-7.781, 7.738, -6.168], [0.054, 3.871, -6.161], [-3.848, 3.871, -6.139], [0.0, 1.935, -4.788], [-7.738, 5.804, -4.788], [-7.738, 9.673, -4.788], [0.0, 5.804, -4.788], [-3.869, 5.804, -4.788], [-5.804, 9.673, -3.42], [-1.935, 5.804, -3.42], [-5.804, 5.804, -3.42], [-9.673, 9.673, -3.42], [-1.935, 1.935, -3.42], [-9.673, 7.738, -2.052], [-5.804, 3.869, -2.052], [-5.804, 7.738, -2.052], [1.935, 3.869, -2.052], [-1.935, 3.869, -2.052], [-3.869, 7.738, -0.684], [0.0, 3.869, -0.684], [-3.869, 3.869, -0.684], [-7.738, 7.738, -0.684], [0.0, 0.0, -0.684], [-7.738, 5.804, 0.684], [0.0, 5.804, 0.684], [-3.869, 5.804, 0.684], [-7.738, 9.673, 0.684], [0.0, 1.935, 0.684], [-1.935, 5.804, 2.052], [-9.673, 9.673, 2.052], [-1.935, 1.935, 2.052], [-5.804, 5.804, 2.052], [-5.804, 9.673, 2.052], [-5.804, 3.869, 3.42], [1.935, 3.869, 3.42], [-1.935, 3.869, 3.42], [-5.804, 7.738, 3.42], [-9.673, 7.738, 3.42], [0.0, 3.869, 4.788], [-7.738, 7.738, 4.788], [0.0, 0.0, 4.788], [-3.869, 3.869, 4.788], [-3.869, 7.738, 4.788], [0.012, 5.78, 6.164], [-7.757, 9.684, 6.197], [0.009, 1.923, 6.197], [-3.861, 5.804, 6.122], [-7.749, 5.825, 6.142], [-5.793, 5.848, 7.454], [-1.944, 5.766, 7.487], [-5.794, 9.74, 7.532], [-1.936, 1.863, 7.558], [-9.681, 9.663, 7.616], [-5.806, 3.893, 8.784], [-5.717, 7.775, 8.81], [-2.038, 3.831, 8.854], [-9.644, 7.736, 9.043], [1.914, 3.835, 9.056], [-3.784, 7.779, 10.194], [-7.574, 7.723, 10.25], [-3.988, 3.892, 10.232], [-0.164, 3.914, 10.263], [-7.723, 11.54, 10.469], [-0.263, 2.024, 11.652], [-7.066, 5.883, 11.608], [-0.567, 5.781, 11.635], [-7.131, 9.484, 11.751], [-3.829, 5.849, 11.713], [-9.511, 9.706, 13.149], [-4.787, 8.176, 13.105], [-2.795, 3.333, 13.144], [-2.186, 6.124, 13.364], [-7.647, 7.403, 13.4], [-0.923, 1.092, 13.619], [-5.474, 5.18, 14.035], [0.057, 4.258, 14.16], [-6.614, 10.579, 14.293], [-3.417, 7.229, 15.591], [-7.958, 5.946, 15.629], [-0.777, 6.709, 15.673], [-8.538, 8.571, 15.717], [-6.038, 7.837, 15.675], [2.429, 3.418, 15.77], [-2.059, 2.146, 15.765], [-2.655, 4.75, 15.722], [0.484, 1.516, 15.795], [-5.332, 5.333, 17.316], [-0.159, 4.089, 17.399], [-6.616, 10.481, 17.431], [-3.185, 3.246, 17.881], [-9.622, 9.637, 17.91], [-4.484, 8.317, 17.811], [-2.34, 6.236, 18.421], [-1.042, 1.075, 18.456], [-7.487, 7.469, 18.401], [-1.703, 3.65, 20.066], [-8.136, 10.09, 20.062], [-6.842, 4.923, 20.042], [0.23, 5.579, 20.083], [-10.063, 8.148, 20.05], [-4.899, 6.859, 20.057], [-4.282, 4.276, 20.086], [0.875, 2.998, 20.083], [-5.551, 9.423, 20.028], [-2.331, 6.222, 21.723], [-1.091, 1.061, 21.689], [-7.468, 7.503, 21.657], [-0.27, 4.058, 22.28], [-6.633, 10.526, 22.203], [-5.315, 5.385, 22.275], [-3.234, 3.225, 22.819], [-9.682, 9.665, 22.671], [-4.456, 8.397, 22.768]]}, "structure_relaxed_in_r2scan": {"lattice_angstrom": [[3.869, 3.869, 0.0], [-11.608, 7.738, 0.0], [3.24, 0.651, 41.579]], "species": ["Ir", "Ir", "Ir", "Ir", "Ir", "Ir", "Ir", "Ir", "Ir", "Y", "Y", "Y", "Ir", "Ir", "Ir", "Y", "Y", "Y", "P", "P", "P", "P", "P", "Y", "Al", "Al", "Al", "Al", "P", "P", "P", "P", "P", "Al", "Al", "Al", "Al", "Al", "P", "P", "P", "P", "P", "Al", "Al", "Al", "Al", "Al", "P", "P", "P", "P", "P", "Al", "Al", "Al", "Al", "Al", "P", "P", "P", "P", "P", "Al", "Al", "Al", "Al", "Al", "P", "P", "P", "P", "P", "Al", "Al", "Al", "Al", "Al", "P", "P", "P", "P", "P", "Al", "Al", "Al", "Al", "Al", "P", "P", "P", "P", "P", "Al", "Al", "Al", "Al", "Al", "P", "P", "P", "P", "P", "Al", "Al", "Al", "Al", "Al", "P", "P", "P", "P", "P", "Y", "Y", "Y", "Ir", "Ir", "Ir", "Y", "Y", "Y", "Ir", "Ir", "Ir", "Ir", "Ir", "Ir", "Ir", "Ir", "Ir", "Y", "Y", "Y", "Ir", "Ir", "Ir", "Y", "Y", "Y", "Ir", "Ir", "Ir", "Ir", "Ir", "Ir", "Ir", "Ir", "Ir", "Y", "Y", "Y", "Ir", "Ir", "Ir", "Y", "Y", "Y"], "cartesian_positions_angstrom": [[-10.291, 8.362, -17.32], [0.635, 3.216, -17.258], [-8.342, 10.319, -17.273], [-0.099, 5.72, -17.203], [-1.994, 3.8, -17.186], [-5.75, 9.725, -17.202], [-7.026, 5.252, -17.166], [-5.068, 7.116, -17.138], [-4.547, 4.481, -17.096], [-1.265, 1.258, -15.773], [-7.457, 7.967, -15.586], [-2.712, 6.306, -15.491], [-6.874, 10.897, -15.055], [-0.569, 4.12, -14.964], [-5.6, 5.641, -14.837], [1.74, 2.192, -14.785], [-3.581, 3.142, -14.606], [-4.543, 9.028, -14.53], [1.302, 4.533, -13.374], [-9.257, 7.676, -13.333], [-5.817, 3.99, -13.144], [-5.812, 7.217, -13.059], [-1.922, 4.568, -13.033], [3.709, 3.755, -12.235], [-3.85, 7.602, -11.658], [-3.885, 3.959, -11.63], [-7.659, 7.521, -11.604], [-0.145, 4.121, -11.551], [-0.006, 2.031, -10.428], [-7.726, 9.52, -10.336], [-7.785, 5.64, -10.24], [-3.846, 5.794, -10.193], [0.017, 5.97, -10.159], [-9.69, 9.657, -9.008], [-5.858, 9.625, -8.9], [-1.852, 1.983, -8.918], [-5.836, 5.776, -8.881], [-1.911, 5.833, -8.818], [1.962, 3.862, -7.597], [-9.704, 7.738, -7.579], [-5.834, 7.713, -7.512], [-1.899, 3.875, -7.497], [-5.812, 3.885, -7.47], [-11.613, 7.735, -6.178], [-3.896, 7.738, -6.144], [-7.778, 7.736, -6.17], [0.048, 3.872, -6.168], [-3.851, 3.869, -6.146], [0.0, 1.935, -4.788], [-7.738, 5.804, -4.788], [-7.738, 9.673, -4.788], [0.0, 5.804, -4.788], [-3.869, 5.804, -4.788], [-5.804, 9.673, -3.42], [-1.935, 5.804, -3.42], [-5.804, 5.804, -3.42], [-9.673, 9.673, -3.42], [-1.935, 1.935, -3.42], [-9.673, 7.738, -2.052], [-5.804, 3.869, -2.052], [-5.804, 7.738, -2.052], [1.935, 3.869, -2.052], [-1.935, 3.869, -2.052], [-3.869, 7.738, -0.684], [0.0, 3.869, -0.684], [-3.869, 3.869, -0.684], [-7.738, 7.738, -0.684], [0.0, 0.0, -0.684], [-7.738, 5.804, 0.684], [0.0, 5.804, 0.684], [-3.869, 5.804, 0.684], [-7.738, 9.673, 0.684], [0.0, 1.935, 0.684], [-1.935, 5.804, 2.052], [-9.673, 9.673, 2.052], [-1.935, 1.935, 2.052], [-5.804, 5.804, 2.052], [-5.804, 9.673, 2.052], [-5.804, 3.869, 3.42], [1.935, 3.869, 3.42], [-1.935, 3.869, 3.42], [-5.804, 7.738, 3.42], [-9.673, 7.738, 3.42], [0.0, 3.869, 4.788], [-7.738, 7.738, 4.788], [0.0, 0.0, 4.788], [-3.869, 3.869, 4.788], [-3.869, 7.738, 4.788], [0.004, 5.783, 6.164], [-7.752, 9.686, 6.188], [0.005, 1.925, 6.192], [-3.863, 5.804, 6.127], [-7.741, 5.82, 6.139], [-5.793, 5.846, 7.47], [-1.95, 5.766, 7.501], [-5.788, 9.737, 7.525], [-1.943, 1.865, 7.558], [-9.679, 9.674, 7.604], [-5.814, 3.888, 8.803], [-5.729, 7.778, 8.813], [-2.047, 3.828, 8.862], [-9.624, 7.744, 9.006], [1.91, 3.844, 9.039], [-3.805, 7.784, 10.198], [-7.581, 7.734, 10.268], [-3.995, 3.883, 10.25], [-0.168, 3.893, 10.265], [-7.699, 11.56, 10.418], [-0.226, 1.99, 11.637], [-7.079, 5.894, 11.611], [-0.585, 5.756, 11.664], [-7.15, 9.538, 11.726], [-3.834, 5.851, 11.714], [-9.497, 9.728, 13.147], [-4.782, 8.171, 13.102], [-2.818, 3.318, 13.174], [-2.199, 6.12, 13.39], [-7.639, 7.353, 13.452], [-0.945, 1.12, 13.623], [-5.477, 5.195, 14.049], [0.046, 4.249, 14.19], [-6.602, 10.563, 14.281], [-3.406, 7.242, 15.603], [-7.958, 5.945, 15.685], [-0.773, 6.706, 15.687], [-8.534, 8.589, 15.703], [-6.035, 7.85, 15.699], [2.438, 3.44, 15.785], [-2.049, 2.147, 15.805], [-2.658, 4.763, 15.743], [0.494, 1.504, 15.781], [-5.321, 5.336, 17.331], [-0.142, 4.086, 17.414], [-6.609, 10.493, 17.427], [-3.165, 3.263, 17.888], [-9.621, 9.654, 17.906], [-4.478, 8.31, 17.83], [-2.336, 6.242, 18.423], [-1.036, 1.079, 18.467], [-7.494, 7.478, 18.391], [-1.691, 3.659, 20.042], [-8.125, 10.095, 20.041], [-6.829, 4.924, 20.04], [0.234, 5.58, 20.067], [-10.057, 8.155, 20.043], [-4.885, 6.86, 20.069], [-4.275, 4.268, 20.089], [0.878, 2.988, 20.084], [-5.547, 9.417, 20.005], [-2.314, 6.207, 21.703], [-1.087, 1.04, 21.694], [-7.453, 7.507, 21.628], [-0.26, 4.035, 22.256], [-6.608, 10.522, 22.173], [-5.287, 5.392, 22.257], [-3.231, 3.213, 22.798], [-9.676, 9.654, 22.656], [-4.445, 8.405, 22.726]]}}, {"contact_face": "(100)", "contact_strains_percent": [2.6, 2.6], "area_angstrom2": 59.9, "formula": "Al36Ir26P39Y16", "electron_barrier_eV": 0.28, "hole_barrier_eV": 1.98, "interface_energy_J_per_m2": 0.71, "depth_of_the_deepest_atom_whose_bonding_differs_from_the_bulks_angstrom": 4.0, "k_mesh": [4, 4, 1], "largest_force_eV_per_angstrom": 0.109, "relaxation_settled": true, "thickest_mixed_layer_angstrom": 1.8, "contact_atoms": 42, "contact_atoms_over_3.6_angstrom_from_the_semiconductors": 22, "structure_from_the_learned_potential": {"lattice_angstrom": [[7.738, 0.0, 0.0], [0.0, 7.738, 0.0], [2.29, -1.442, 37.903]], "species": ["Y", "Y", "Ir", "Ir", "Ir", "Ir", "Y", "Y", "P", "P", "Ir", "Ir", "P", "P", "Y", "Al", "Al", "Al", "Al", "P", "P", "P", "P", "Al", "Al", "Al", "Al", "P", "P", "P", "P", "Al", "Al", "Al", "Al", "P", "P", "P", "P", "Al", "Al", "Al", "Al", "P", "P", "P", "P", "Al", "Al", "Al", "Al", "P", "P", "P", "P", "Al", "Al", "Al", "Al", "P", "P", "P", "P", "Al", "Al", "Al", "Al", "P", "P", "P", "P", "Al", "Al", "Al", "Al", "P", "P", "P", "P", "Al", "Al", "Y", "P", "Al", "Al", "P", "P", "Y", "Y", "Ir", "Ir", "Ir", "Ir", "Y", "Y", "Ir", "Ir", "Ir", "Ir", "Y", "Y", "Ir", "Ir", "Ir", "Ir", "Y", "Y", "Ir", "Ir", "Ir", "Ir", "Y", "Y", "Ir", "Ir", "Ir", "Ir"], "cartesian_positions_angstrom": [[4.987, 3.746, -16.626], [1.178, 7.708, -16.608], [3.903, 0.935, -15.803], [0.052, 4.816, -15.555], [2.029, 2.87, -15.53], [5.862, 6.794, -15.196], [3.025, 5.685, -14.659], [7.038, 1.842, -14.626], [0.342, 6.864, -14.005], [6.022, 4.414, -13.918], [4.259, 2.902, -13.857], [2.142, 0.8, -13.6], [4.615, 0.498, -13.613], [1.856, 3.134, -13.24], [5.965, 6.412, -12.205], [0.06, 3.84, -11.871], [0.782, 0.15, -11.67], [3.747, 3.685, -11.628], [3.383, 0.185, -11.526], [0.154, 5.794, -10.373], [3.894, 5.786, -10.382], [7.634, 1.957, -10.357], [3.821, 1.958, -10.064], [5.872, 5.786, -8.906], [1.812, 1.977, -8.866], [5.813, 1.91, -8.849], [2.003, 5.805, -8.878], [1.912, 0.01, -7.544], [5.827, 3.87, -7.539], [5.814, 7.703, -7.529], [1.925, 3.896, -7.507], [3.878, 3.872, -6.144], [3.859, -0.002, -6.149], [0.002, 3.884, -6.126], [0.001, -0.014, -6.132], [3.869, 5.804, -4.788], [3.869, 1.935, -4.788], [0.0, 5.804, -4.788], [0.0, 1.935, -4.788], [5.804, 1.935, -3.42], [5.804, 5.804, -3.42], [1.935, 1.935, -3.42], [1.935, 5.804, -3.42], [5.804, 3.869, -2.052], [5.804, 0.0, -2.052], [1.935, 3.869, -2.052], [1.935, 0.0, -2.052], [0.0, 0.0, -0.684], [0.0, 3.869, -0.684], [3.869, 0.0, -0.684], [3.869, 3.869, -0.684], [0.0, 1.935, 0.684], [0.0, 5.804, 0.684], [3.869, 1.935, 0.684], [3.869, 5.804, 0.684], [1.935, 5.804, 2.052], [1.935, 1.935, 2.052], [5.804, 5.804, 2.052], [5.804, 1.935, 2.052], [1.935, 0.0, 3.42], [1.935, 3.869, 3.42], [5.804, 0.0, 3.42], [5.804, 3.869, 3.42], [3.869, 3.869, 4.788], [3.869, 0.0, 4.788], [7.738, 3.869, 4.788], [7.738, 0.0, 4.788], [3.866, 5.798, 6.181], [3.852, 1.945, 6.202], [7.731, 5.816, 6.143], [7.759, 1.912, 6.183], [5.806, 5.863, 7.507], [1.917, 5.808, 7.505], [5.803, 1.874, 7.52], [1.94, 1.98, 7.604], [5.951, 3.816, 8.901], [1.988, 7.676, 8.985], [1.66, 3.97, 9.003], [5.743, -0.002, 9.048], [0.023, 1.176, 9.522], [3.816, 4.014, 9.816], [7.5, 5.883, 10.25], [3.923, 2.121, 11.19], [2.528, 7.212, 11.32], [6.313, 3.198, 11.412], [4.295, 5.463, 11.65], [0.372, 1.482, 11.804], [5.53, 0.253, 12.247], [1.651, 4.109, 12.303], [6.466, 5.172, 12.865], [0.617, 7.046, 12.901], [2.566, 1.359, 12.937], [4.418, 3.346, 13.172], [3.387, 6.241, 14.214], [7.24, 2.409, 14.283], [0.534, 5.227, 14.892], [4.398, 1.345, 14.937], [6.38, 7.117, 14.907], [2.471, 3.257, 15.01], [5.353, 4.334, 15.958], [1.47, 0.41, 15.887], [6.328, 1.321, 16.786], [2.435, 5.217, 16.837], [4.423, 7.168, 16.785], [0.536, 3.333, 16.87], [7.34, 6.184, 17.752], [3.393, 2.354, 17.737], [0.528, 1.318, 18.637], [4.427, 5.231, 18.656], [2.47, 7.209, 18.612], [6.275, 3.278, 18.615], [1.496, 4.293, 19.672], [5.335, 0.424, 19.455], [2.428, 1.365, 20.539], [6.377, 5.143, 20.537], [0.57, 7.136, 20.541], [4.382, 3.33, 20.55]]}, "structure_relaxed_in_r2scan": {"lattice_angstrom": [[7.738, 0.0, 0.0], [0.0, 7.738, 0.0], [2.243, -1.459, 37.939]], "species": ["Y", "Y", "Ir", "Ir", "Ir", "Ir", "Y", "Y", "P", "P", "Ir", "Ir", "P", "P", "Y", "Al", "Al", "Al", "Al", "P", "P", "P", "P", "Al", "Al", "Al", "Al", "P", "P", "P", "P", "Al", "Al", "Al", "Al", "P", "P", "P", "P", "Al", "Al", "Al", "Al", "P", "P", "P", "P", "Al", "Al", "Al", "Al", "P", "P", "P", "P", "Al", "Al", "Al", "Al", "P", "P", "P", "P", "Al", "Al", "Al", "Al", "P", "P", "P", "P", "Al", "Al", "Al", "Al", "P", "P", "P", "P", "Al", "Al", "Y", "P", "Al", "Al", "P", "P", "Y", "Y", "Ir", "Ir", "Ir", "Ir", "Y", "Y", "Ir", "Ir", "Ir", "Ir", "Y", "Y", "Ir", "Ir", "Ir", "Ir", "Y", "Y", "Ir", "Ir", "Ir", "Ir", "Y", "Y", "Ir", "Ir", "Ir", "Ir"], "cartesian_positions_angstrom": [[5.085, 3.686, -16.688], [1.282, 7.677, -16.633], [4.022, 0.948, -15.775], [0.165, 4.816, -15.745], [2.098, 2.845, -15.575], [5.92, 6.779, -15.233], [3.083, 5.64, -14.73], [7.076, 1.789, -14.635], [0.306, 6.708, -14.039], [6.26, 4.455, -14.112], [4.417, 3.148, -13.848], [2.007, 0.578, -13.598], [4.617, 0.512, -13.613], [2.016, 2.909, -13.29], [5.852, 6.172, -12.265], [0.226, 3.853, -11.955], [0.604, 0.097, -11.674], [3.752, 3.735, -11.608], [3.334, 0.11, -11.568], [0.089, 5.794, -10.373], [3.825, 5.792, -10.302], [7.697, 2.01, -10.379], [3.814, 1.912, -10.135], [5.839, 5.801, -8.92], [1.835, 1.983, -8.895], [5.823, 1.93, -8.931], [1.929, 5.816, -8.872], [1.9, 0.024, -7.533], [5.81, 3.869, -7.554], [5.815, 7.734, -7.554], [1.916, 3.893, -7.503], [3.872, 3.872, -6.165], [3.859, 0.002, -6.177], [-0.014, 3.878, -6.15], [-0.01, -0.007, -6.151], [3.869, 5.804, -4.788], [3.869, 1.935, -4.788], [0.0, 5.804, -4.788], [0.0, 1.935, -4.788], [5.804, 1.935, -3.42], [5.804, 5.804, -3.42], [1.935, 1.935, -3.42], [1.935, 5.804, -3.42], [5.804, 3.869, -2.052], [5.804, 0.0, -2.052], [1.935, 3.869, -2.052], [1.935, 0.0, -2.052], [0.0, 0.0, -0.684], [0.0, 3.869, -0.684], [3.869, 0.0, -0.684], [3.869, 3.869, -0.684], [0.0, 1.935, 0.684], [0.0, 5.804, 0.684], [3.869, 1.935, 0.684], [3.869, 5.804, 0.684], [1.935, 5.804, 2.052], [1.935, 1.935, 2.052], [5.804, 5.804, 2.052], [5.804, 1.935, 2.052], [1.935, 0.0, 3.42], [1.935, 3.869, 3.42], [5.804, 0.0, 3.42], [5.804, 3.869, 3.42], [3.869, 3.869, 4.788], [3.869, 0.0, 4.788], [7.738, 3.869, 4.788], [7.738, 0.0, 4.788], [3.861, 5.806, 6.164], [3.847, 1.942, 6.195], [7.72, 5.815, 6.139], [7.753, 1.924, 6.167], [5.79, 5.865, 7.522], [1.914, 5.829, 7.507], [5.806, 1.871, 7.546], [1.919, 1.983, 7.626], [5.943, 3.837, 8.883], [1.975, 7.675, 8.994], [1.695, 3.99, 8.979], [5.722, -0.01, 9.042], [0.006, 1.17, 9.525], [3.836, 4.024, 9.835], [7.519, 5.9, 10.228], [3.932, 2.111, 11.216], [2.525, 7.15, 11.328], [6.362, 3.175, 11.393], [4.352, 5.415, 11.715], [0.407, 1.356, 11.817], [5.528, 0.231, 12.273], [1.679, 4.091, 12.269], [6.496, 5.146, 12.897], [0.634, 6.984, 12.953], [2.56, 1.334, 12.934], [4.457, 3.312, 13.193], [3.39, 6.218, 14.204], [7.255, 2.375, 14.236], [0.575, 5.111, 14.88], [4.428, 1.267, 14.941], [6.406, 7.08, 14.937], [2.52, 3.229, 14.991], [5.378, 4.322, 15.908], [1.479, 0.4, 15.834], [6.316, 1.314, 16.794], [2.466, 5.155, 16.834], [4.433, 7.147, 16.81], [0.578, 3.286, 16.868], [7.366, 6.17, 17.686], [3.41, 2.328, 17.738], [0.563, 1.258, 18.593], [4.464, 5.185, 18.628], [2.481, 7.17, 18.567], [6.314, 3.257, 18.581], [1.479, 4.307, 19.648], [5.379, 0.367, 19.474], [2.498, 1.245, 20.509], [6.36, 5.163, 20.496], [0.59, 7.111, 20.516], [4.494, 3.251, 20.525]]}}], "notes_on_the_results": {"notes": ["in cells 1 and 2 the two interfaces together are rich in the semiconductor's anions, as the search could choose among a face's endings and add atoms; a real contact with fewer to draw on could have another barrier", "in 1 of its 2 cells the two crystals have mixed, so the interface isn't abrupt: the barrier there is that of the mixed layer found, and not of the contact's own crystal and face, and the interface energy includes the heat of that reaction, as far as this thin cell and short search let it go", "the search could add or remove atoms at the chemical potentials given, as if from a reservoir, and the interface energy includes what that gained; had the two crystals been their only source, with pure elements left over, the same cells would give 1.65 J/m², or less if those elements reacted in turn"]}, "run_times": ["structure search with the learned potential PET-MAD, 3 runs (117 to 158 atoms): 716 to 1,091 s each on 16 vCPUs (AMD EPYC).", "r²SCAN relaxation in our DFT code, 2 runs (117 to 158 atoms): 122 to 316 s each on 16 vCPUs (AMD EPYC).", "r²SCAN single point in our DFT code (158 atoms): 645 s on 16 vCPUs (AMD EPYC).", "r²SCAN single point in our DFT code (117 atoms): 216 s on 16 vCPUs (Intel Xeon)."]}